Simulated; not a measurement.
{"formula": "BaCaN", "space_group": "P3m1", "property": "optical response and colour of a metal", "method": {"name": "r²SCAN+rVV10", "program": "dft", "known_error": "In our tests on 21 metals, its reflectance near 633 nm missed the measured one by 4 percentage points in the median, but by 19 to 28 in copper, TiN and AuAl₂, and in an earlier test by 38 in VN."}, "notes": ["The spectrum is that of independent particles, without local fields or spin–orbit coupling. The free electrons' damping isn't calculated, but taken as 0.1 eV. The transitions between bands are smeared by 0.1 eV, and their lifetimes, which would smooth peaks and dips, are left out.", "A reflectance is a flat surface's at normal incidence, and the colour is that of its mirror reflection in daylight. They and ε are means over polarisations. The film is free-standing and has that mean ε, and the sunlight is AM1.5G. The sphere is far smaller than the wavelength, and a value for a range is a mean over photon energy.", "Local fields would change ε most for light polarised perpendicular to its layers.", "The lowest plasmon is taken as the first energy at which ε₁ rises through zero with an ε₂ under 2, or under 5 if that zero is sharp. The strongest peak of energy loss can lie far higher. Over 8 eV ε₁ often grazes zero, so the plasmon can be many eV wide, and another zero could have counted. Its energy hasn't been tested against measurement."], "values": {"unscreened_plasma_energy_of_free_electrons_eV": 2.54, "least_unscreened_plasma_energy_over_polarisations_eV": 0.99, "polarisation_of_plasmon_and_onset": "across c", "lowest_plasmon_eV": 8.31, "interband_onset_eV": 0.81, "reflectance_percent": {"450 nm": 26, "550 nm": 24, "633 nm": 20, "650 nm": 18}, "permittivity_at_633_nm": {"ε1": 6.8, "ε2": 2.1}, "interband_ε2": {"0.5 eV": 0.0, "0.75 eV": 0.64, "1 eV": 3.5, "1.25 eV": 3.0, "1.5 eV": 1.8, "2 eV": 2.4, "3 eV": 6.8, "5 eV": 2.8}, "colour_CIELAB": {"L*": 55, "a*": 1, "b*": -5, "C*": 5}, "sunlight_absorbed_by_an_opaque_piece_percent": 73, "daylight_through_a_10_nm_film_percent": 63, "width_of_hyperbolic_range_eV": 0.5, "absorption_of_a_small_sphere_in_water_um2_per_um3": {"400 to 700 nm": 8.7, "700 to 1350 nm": 11}, "mean_interband_ε2_from_800_to_2500_nm": 2.0}, "structure": {"cell": {"a": 3.757, "c": 7.025}, "sites": [["Ba", "1a", 0, 0, 0], ["Ca", "1b", "1/3", "2/3", 0.3934], ["N", "1c", "2/3", "1/3", 0.2191]], "relaxed_in": "r²SCAN+rVV10", "starting_structure": "a calculated one from the Alexandria database"}, "ground_state": {"method": "r²SCAN+rVV10", "program": "dft", "energy_above_hull_meV_per_atom": 52, "magnetic_order": "none"}, "notes_on_the_results": {"notes": ["The free electrons' plasma energy is 2.54 eV (3.0 across c and 1.0 along c). The plasmon is given for light polarised across c, where the crystal conducts best. That polarisation's ε₁ first rises through zero at 1.32 eV, but with an ε₂ of 2.7 that is too damped to count as a plasmon. With such a loss a zero counts only if its width is under a fifth of its energy, and this one's width is 0.97 eV. The lowest zero that is sharp, or has little loss, is the plasmon at 8.31 eV. By axis, the lowest plasmons are: none under 8 eV (a zero at 1.32 eV is too damped) across c and 4.23 eV (a zero at 0.32 eV is too damped) along c.", "Up to 8 eV, the mean ε₂ of the transitions between bands has local peaks of 3.6 at 1.1 eV, 8.1 at 3.2 eV, 4.1 at 6.5 eV and 3.8 at 7.8 eV. For light polarised across c, the ε₂ of the transitions between bands first reaches 1 at 0.81 eV. A clear window, in which it stays under 1 just above the plasmon, is looked for only where the plasmon lies under 5 eV.", "At 633 nm, by axis, ε is 4.8 + 1.4i across c and 11 + 3.4i along c. Depending on the polarisation, it reflects 15% across c and 30% along c, a contrast of 15 points.", "Between 0.5 and 5 eV, a small sphere of it in water absorbs with its most prominent peak at 4.44 eV, where its cross-section for each volume is 68 μm² per μm³ and ε is −0.57 + 3.8i for the polarisation that absorbs most. The sphere's plasmon needs ε₁ near −3.5 and a small ε₂.", "From 0.37 eV to 0.87 eV the crystal is hyperbolic: ε₁ is negative for one polarisation and positive for another, and in both larger in size than ε₂. The loss matters least at 0.60 eV, where ε is −17 + 4.2i across c and 6.9 + 0.51i along c. Its lower end is set by the positive ε₁, and just beyond it ε is 1.7 + 1.9i along c. Its upper end is set by the negative ε₁, and just beyond it ε is −2.9 + 3.3i across c."]}, "run_times": {"this_property": ["r²SCAN+rVV10 single point with independent-particle optics (3 atoms, 864 k-points, 48 bands, k·p interpolation between the k-points): 32 s on 4 vCPUs (Intel Xeon)."]}}